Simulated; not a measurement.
{"formula": "Hf6IrGa2", "space_group": "P-62m", "property": "optical response and colour of a metal", "method": {"name": "r²SCAN", "program": "dft", "known_error": "In our tests on 21 metals, its reflectance near 633 nm missed the measured one by 4 percentage points in the median, but by 19 to 28 in copper, TiN and AuAl₂, and in an earlier test by 38 in VN."}, "notes": ["The spectrum is that of independent particles, without local fields or spin–orbit coupling. The free electrons' damping isn't calculated, but taken as 0.1 eV. The transitions between bands are smeared by 0.1 eV, and their lifetimes, which would smooth peaks and dips, are left out.", "A reflectance is a flat surface's at normal incidence, and the colour is that of its mirror reflection in daylight. They and ε are means over polarisations. The film is free-standing and has that mean ε, and the sunlight is AM1.5G. The sphere is far smaller than the wavelength, and a value for a range is a mean over photon energy.", "The lowest plasmon is taken as the first energy at which ε₁ rises through zero with an ε₂ under 2, or under 5 if that zero is sharp. The strongest peak of energy loss can lie far higher. Over 8 eV ε₁ often grazes zero, so the plasmon can be many eV wide, and another zero could have counted. Its energy hasn't been tested against measurement."], "values": {"unscreened_plasma_energy_of_free_electrons_eV": 3.82, "least_unscreened_plasma_energy_over_polarisations_eV": 2.36, "polarisation_of_plasmon_and_onset": "along c", "lowest_plasmon_eV": 16.38, "interband_onset_eV": null, "reflectance_percent": {"450 nm": 49, "550 nm": 49, "633 nm": 50, "650 nm": 51}, "permittivity_at_633_nm": {"ε1": 2.9, "ε2": 17}, "interband_ε2": {"0.5 eV": 63, "0.75 eV": 35, "1 eV": 24, "1.25 eV": 22, "1.5 eV": 19, "2 eV": 17, "3 eV": 16, "5 eV": 11}, "colour_CIELAB": {"L*": 75, "a*": 1, "b*": 0, "C*": 1}, "sunlight_absorbed_by_an_opaque_piece_percent": 45, "daylight_through_a_10_nm_film_percent": 26, "width_of_hyperbolic_range_eV": 0.0, "absorption_of_a_small_sphere_in_water_um2_per_um3": {"400 to 700 nm": 14, "700 to 1350 nm": 5.7}, "mean_interband_ε2_from_800_to_2500_nm": 30}, "structure": {"cell": {"a": 7.818, "c": 3.362}, "sites": [["Hf", "3f", 0.4, 0, 0], ["Hf", "3g", 0.738, 0, 0.5], ["Ir", "1a", 0, 0, 0], ["Ga", "2d", "1/3", "2/3", 0.5]], "relaxed_in": "r²SCAN", "starting_structure": "a calculated one from the Alexandria database"}, "ground_state": {"method": "r²SCAN", "program": "dft", "energy_above_hull_meV_per_atom": 41, "magnetic_order": "none"}, "notes_on_the_results": {"notes": ["The free electrons' plasma energy is 3.82 eV (2.4 across c and 5.7 along c). The plasmon is given for light polarised along c, where the crystal conducts best. That polarisation's ε₁ first rises through zero at 2.52 eV, but with an ε₂ of 14 that is too damped to count as a plasmon. The lowest zero that is sharp, or has little loss, is the plasmon at 16.38 eV.", "For light polarised along c, the ε₂ of the transitions between bands is already over 1 at 0.3 eV, the lowest energy that is looked at, so no onset is given. A clear window, in which it stays under 1 just above the plasmon, is looked for only where the plasmon lies under 5 eV.", "At 633 nm, by axis, ε is 5.7 + 19i across c and −2.6 + 15i along c. Depending on the polarisation, it reflects 49% across c and 53% along c, a contrast of 4 points.", "The absorption of a small sphere of it in water has no strong, clear peak between 0.5 and 5 eV, but rises to 44 μm² per μm³ by 5 eV. The sphere's plasmon needs ε₁ near −3.5 and a small ε₂.", "From 0.91 eV to 2.51 eV, ε₁ is negative for one polarisation and positive for another, and that is the widest of several such stretches. But to count as hyperbolic it has to be larger in size than ε₂ in both, and no such range is 0.05 eV wide. Within that stretch it comes nearest at 1.55 eV, where ε is 6.1 + 20i across c and −5.4 + 18i along c."]}, "run_times": {"this_property": ["r²SCAN single point with independent-particle optics (9 atoms, 468 k-points, 190 bands, k·p interpolation between the k-points): 2.2 min on 4 vCPUs (AMD EPYC)."]}}